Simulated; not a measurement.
{"formula": "TaMnB4", "space_group": "P6/mmm", "property": "magnetocrystalline anisotropy and orbital moments", "method": {"name": "r²SCAN with spin–orbit coupling, in the projected form, by second variation, summed by tetrahedra", "program": "dft", "known_error": "On 20 ferromagnetic metals in our tests, given their measured structures and orders, it had the measured easy direction for 16 and the anisotropy constant within a factor of two for 10, but another order can reverse its sign. r²SCAN has no unique form for spins that can tilt. On 60 random magnets with small cells, in the DFT code but with smearing, older PAW data and coarser k-meshes, the spin–orbit part in its multicollinear form, which we trust less, differed from the projected form's by a median of 21%, and had the other sign for 6. In the projected form, second variation came within 10% of self-consistent runs for 56 of the 58 of those that had both."}, "notes": ["With so heavy an element, second variation can be a third off a self-consistent result.", "The anisotropy is for 0 K, and includes the dipolar energy. We haven't tested the orbital moments against measurements.", "The remaining notes are on the crystal's structure and ground state.", "r²SCAN can give a metal moments that are too large, or that the real one lacks, and can choose the wrong order."], "values": {"anisotropy_constant_MJ_per_m3": -1.71, "anisotropy_energy_meV_per_magnetic_atom": -0.55, "easy_plane_at_right_angles_to": "c", "direction_is_clear_of_the_k_point_error": true, "field_that_turns_it_out_of_the_plane_T": 6.5, "spin_magnetisation_T": 0.66, "orbital_moments_μB": {"spins along c": {"Ta": -0.003, "Mn": 0.028}, "spins along a": {"Ta": 0.0, "Mn": 0.004}}}, "structure": {"cell": {"a": 3.032, "c": 6.452}, "sites": [["Ta", "1a", 0, 0, 0], ["Mn", "1b", 0, 0, 0.5], ["B", "4h", "1/3", "2/3", 0.261]], "relaxed_in": "r²SCAN", "starting_structure": "a calculated one from the Open Quantum Materials Database"}, "ground_state": {"method": "r²SCAN", "program": "dft", "energy_above_hull_meV_per_atom": 50, "magnetic_order": "ferromagnetic"}, "notes_on_the_results": {"notes": ["Spin–orbit coupling is added to the collinear state by second variation. In r²SCAN the spin moments within atomic spheres are Ta −0.04, Mn 2.94 μB.", "The spins lie in the plane at right angles to c. Along c they cost 0.55 meV per magnetic atom more, so K = −1.71 MJ/m³, to within about 0.07 from the k-points and how they are summed.", "In meV per magnetic atom, the energy along a less that along c is made of −0.48 from spin–orbit coupling in second variation with smearing, +0.01 from removing the smearing and −0.07 from the dipolar fields between the atoms (without a sample's shape). Half the change in each element's spin–orbit energy is Ta −0.58, Mn +0.03, B +0.00. That splits what two elements cause together equally between them, and would add up to the first part if second order were exact.", "Orbital moments are means over a site's atoms, projected on orthogonalised (Löwdin) atomic orbitals, in second variation, and positive where parallel to the atom's spin.", "As a magnet it has no easy axis, and so no magnetic hardness.", "The dipolar part is summed over the spin density of the run without spin–orbit coupling. It leaves out each atom's field on itself, taking an atom to be all the points that lie nearest to it.", "In its projected form, r²SCAN sees the spin density only along the direction that is being tested, so a tilt of the spins away from that direction has no exchange field.", "The finest k-mesh has 23,328 points. The directions' energies are summed on it by tetrahedra, which have no smearing but converge more slowly with the k-mesh. The density, the spin and orbital moments and the elements' shares have a Gaussian smearing of 0.1 eV. The PAW data and the cutoff, of 528 eV, are the defaults of the DFT code."]}, "run_times": {"this_property": ["r²SCAN single point (6 atoms, 864 k-points, spin-polarised): 8 s on 4 vCPUs (Intel Xeon).", "NumPy and SciPy, dipolar sum over the spin density: 2 s on 4 vCPUs (Intel Xeon).", "r²SCAN single point with force-theorem magnetic anisotropy, continued from the converged state, 2 runs (6 atoms, 864 k-points, spin-polarised): 52 s (6,912-point k-mesh for the non-self-consistent bands) and 1.7 min (23,328-point k-mesh for the non-self-consistent bands) on 4 vCPUs (Intel Xeon).", "Together these used 11 vCPU-minutes."]}}